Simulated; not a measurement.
{"formula": "CrSnS3", "space_group": "R-3", "property": "refractive index and optical absorption", "method": {"name": "r²SCAN+rVV10 by independent particles, moved to HSE06's gap, without excitons, local fields, phonons or spin–orbit coupling", "program": "dft", "known_error": "We have no test on magnets, and in our tests on 54 other crystals with direct gaps over 1.2 eV, it missed the refractive index measured below the gap by 3% on average."}, "notes": ["In a magnet one shift for all transitions is crude, and those within an ion's own shell, which colour many such crystals, are missing. Local fields would lower the index and the absorption most for light polarised perpendicular to its layers. In our tests on four layered semiconductors, that index less the one within the layers was 0.2 to 0.6 too high, so a large birefringence may be half the real one, and a small one many times too small or of the wrong sign.", "HSE06 can open a false gap in a magnetic chalcogenide, pnictide or intermetallic compound of V, Cr, Fe, Co or Ni that is really a metal, or make a real gap far too wide: in one of our tests three times the measured one.", "The onsets share the error of HSE06's gap. In our tests on 44 magnetic insulators of 3d metals, HSE06 missed the measured gap, mostly an edge of absorption, by 0.7 eV on average, and was usually too wide.", "The remaining notes are on the crystal's structure and ground state.", "Without a U, the gap in r²SCAN+rVV10 of a compound with moments on an open d shell can be several times too narrow.", "r²SCAN+rVV10 can choose the wrong magnetic order, or give one to a crystal that really has none."], "caution": "Some of these results are doubtful; see the notes after them.", "structure": {"cell": {"a": 6.187, "c": 37.921}, "sites": [["Cr", "6c", 0, 0, 0.0899], ["Cr", "6c", 0, 0, 0.424], ["Sn", "6c", 0, 0, 0.2319], ["Sn", "6c", 0, 0, 0.3219], ["S", "18f", 0, 0.3405, 0.7215], ["S", "18f", 0.0016, 0.6339, 0.7933]], "relaxed_in": "r²SCAN+rVV10", "starting_structure": "a guess, made by putting other elements into a structure that a learned potential had relaxed, and scaling its cell"}, "values": {"refractive_index_at_long_wavelengths": 3.11, "electronic_permittivity": 9.68, "refractive_index_at_589_nm": 3.75, "refractive_index_at_589_nm_by_polarisation": {"across c": 3.81, "along c": 3.62}, "birefringence_at_long_wavelengths": 0.048, "birefringence_at_589_nm": 0.188, "abbe_number": null, "onset_of_direct_absorption_at_1_per_μm_eV": 1.54, "onset_above_band_gap_eV": 0.56, "onset_of_direct_absorption_at_10_per_μm_eV": 2.3, "direct_absorption_at_589_nm_per_μm": 3.4, "efficiency_of_an_ideal_solar_cell_0.5_μm_thick_by_direct_absorption_percent": 18.1}, "ground_state": {"method": "r²SCAN+rVV10", "program": "dft", "energy_above_hull_meV_per_atom": 65, "magnetic_order": "antiferromagnetic", "kind_of_order_is_decided_in_this_method": false}, "notes_on_the_results": {"notes": ["Every transition is moved up by 0.46 eV, which makes the least direct gap 1.29 eV, as in HSE06. The band gap in HSE06 is 0.98 eV, and without phonons nothing is absorbed between the two.", "The transition across r²SCAN+rVV10's least direct gap is weak: its Kane energy 2|p|²/m is 0.01 eV, as a mean over polarisations (0.02 across c and 0.00 along c). That is summed over the 2 transitions within about 0.03 eV of the lowest. The first transition at that point whose mean Kane energy is 1 eV or more lies 1.23 eV higher.", "Some polarisation reaches 1 per μm at 1.49 eV, and at 1.67 eV all of them do, a spread of 0.19 eV. By axis, it is first reached at 1.49 eV across c and 1.67 eV along c.", "Up to 8 eV, the mean ε₂, smoothed, has a peak of 12 at 3.8 eV.", "Light of 589 nm lies above the direct gap, so the index there is the real part of a complex one, which we haven't tested and which can change fast with the wavelength. The mean index rises by 0.4671 from 656 to 486 nm, for an Abbe number of 5.9, which doesn't count, since the crystal absorbs at or near those wavelengths.", "Sunlight (AM1.5G) offers 49.5 mA/cm² above the band gap of 0.98 eV, of which a film 500 nm thick on a mirror, with no reflection at its front, absorbs 29.1 by direct transitions. With only the radiative loss of a perfect absorber with that gap, a film's efficiency would be 18.1%. With so indirect a gap a real film also absorbs with a phonon's help, as silicon does, and could be far more efficient.", "The remaining notes are on the crystal's structure and ground state.", "The crystal's relaxation began in space group R-3 with 10 atoms in the primitive cell, and didn't keep that symmetry.", "The magnetic order is undecided, since the lowest states are too close to rank with confidence.", "The pattern of the opposed spins is in doubt, since the order that was lowest in rougher runs seems to lack a change of structure by which the ground state gained."]}, "run_times": {"this_property": ["HSE06 single point with band energies (40 atoms, 16 k-points, bands at 3 k-points, spin-polarised): 2.2 min on 32 vCPUs (AMD EPYC).", "PBEsol+U single point, 6 runs (40 atoms, 16 k-points, spin-polarised): 9 to 26 s each on 16 vCPUs (AMD EPYC), summing to 1.8 min.", "PBEsol+U search for the lowest filling of the orbitals (40 atoms, 16 k-points, spin-polarised, light settings): 24 s on 16 vCPUs (AMD EPYC).", "HSE06 single point with band energies (40 atoms, 16 k-points, bands at 4 k-points, spin-polarised): 11 min on 32 vCPUs (AMD EPYC).", "r²SCAN+rVV10 single point with independent-particle optics, 2 runs (40 atoms, 64 k-points, spin-polarised): 99 s (1 k-point for the optics, 96 empty bands) and 41 min (199 empty bands) on 16 vCPUs (AMD EPYC).", "Together these used 19 vCPU-hours."]}}